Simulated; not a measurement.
{"fragment": "cyclo[C(CHCH)CHCHCHCH]", "formula": "C7H6", "face": "Ni(111)", "about": "Part of a network of reactions for the thermal atomic layer deposition of Ni on itself. The slab was cut from the crystal at rev-vdW-DF2's lattice (a = 3.497 Å), and is 6.1 Å thick, with its lowest 50% of atoms held. It's a magnet in rev-vdW-DF2, with up to 0.7 μB on an atom, and the learned potentials that proposed its structures take no spin. In rev-vdW-DF2's tests of this slab with Cl, CO and an adatom, a finer k-mesh than the energies' moved an energy of adsorption by up to 0.01 eV (0.8%), a wider cell (where the site was the same) by 0.007 eV (0.4%), and more held layers by 0.01 eV (0.6%), where the percentages are of those energies' mean size. r²SCAN+rVV10 makes the clean slab a stronger magnet than rev-vdW-DF2 does (0.81 μB an atom against 0.65), and can stand apart on it: counted from CH₄ and H₂, it puts a C atom 0.48 eV higher, against at most 0.13 on the pure metals without spin.", "method": "Plane-wave PAW DFT. rev-vdW-DF2 made the structures and vibrations, from starts that learned potentials proposed, and r²SCAN+rVV10, optB88-vdW and RPBE are single points on those structures. optB88-vdW is close kin to rev-vdW-DF2, so their agreement shows little, and RPBE has no dispersion, so it binds large fragments too weakly. A star marks what is adsorbed. Each fragment is alone in its cell on a clean face, where a film that grows is crowded and rough. Energies are electronic, with no zero-point energy unless they say so. The slab is Ni64, with its lowest 32 atoms held, in a cell of 0.85 nm² by 22.5 Å, with a dipole correction. Its k-mesh is 2×2 shifted for structures and 3×3 shifted for energies, which are extrapolated from a Gaussian smearing of 0.2 eV. Each energy had a search for lower electronic states. rev-vdW-DF2's also tested for a magnet, and the other methods have spin only where it found one. Free molecules and solids were relaxed in rev-vdW-DF2 too, in cells and meshes of their own, and each method has one cutoff for them and the slab. Atoms count as bonded within 1.22 times the sum of their covalent radii plus 0.1 Å, and hollows of different stacking aren't told apart. Wavenumbers are with the slab held still, so by the reduced mass the stretch of a bond to one of its atoms is too low, by up to about half where that atom is much the lighter.", "search": "The learned potential PET-MAD relaxed 112 starts, which were made by docking it at random sites. It then tried 96 changes to the lowest. Another learned potential relaxed 144 more starts. DFT relaxed 4 of the proposed structures.", "known_errors": ["Against 9 binding energies of H, O and small molecules on Ru, Rh and Ir, derived from measurements, the mean absolute error was 0.33 eV (29% of the mean size) in rev-vdW-DF2, 0.49 (43%) in r²SCAN+rVV10, 0.33 (29%) in optB88-vdW and 0.29 (25%) in RPBE. In rev-vdW-DF2, all of them were too strong. RPBE's error is mostly that of NH₃ and two alkanes, which it binds too weakly or not at all. In rev-vdW-DF2, 7 differences between them of over 0.2 eV (0.61 on average) were 25% off, and 100% had the right sign. So rev-vdW-DF2 missed our pass mark (0.2 eV and 25%, with differences under 50% off and 85% right in sign). Trends between faces are barely tested. No measured case had a halogen, a precursor or a large ligand, or was on Mo or a compound.", "A random 75 early fragments were searched again, about three times as hard and from another seed. In rev-vdW-DF2 that found a state over 0.1 eV lower (3% of a mean formation energy) in 6 of them, by at most 0.8 eV. The larger ones among them had had about 50 to 65 starts on PET-MAD, where later ones have 112."], "first_starts_that_became_something_else_on_PET-MAD": {"cyclo[C(CHCH)CCHCHCH]* + H*": 7, "cyclo[C(CHCH)CHCCHCH]* + H*": 3, "CCHCHCHC* + C2H2* + H*": 3, "cyclo[C(CHCH)CH(C)CH(C)]* + 2 H*": 1, "others": 3}, "formation_energy_eV": {"reaction": "7 CH4(g) → cyclo[C(CHCH)CHCHCHCH]* + 11 H2(g)", "rev-vdW-DF2": 6.33, "r²SCAN+rVV10": 7.14, "optB88-vdW": 6.49, "RPBE": 9.14, "range": "2.81 eV, 39% of their mean size (0.81 eV without RPBE)", "signs": "agree"}, "in_rev-vdW-DF2": {"bonded": "C to 3 Ni; C to 1 Ni (×6)", "bonds_to_the_slab_Å": {"C1–Ni(s)": [1.9, 2.05, 2.08], "C3–Ni(s)": [2.03], "C5–Ni(s)": [2.24], "C6–Ni(s)": [2.0], "C8–Ni(s)": [2.08], "C10–Ni(s)": [2.11], "C12–Ni(s)": [1.99]}, "own_bonds_Å": {"C1–C3": 1.43, "C3–C5": 1.45, "C5–C6": 1.47, "C6–C8": 1.46, "C8–C10": 1.44, "C5–C12": 1.46, "C10–C12": 1.47}, "bader_charge_e": -0.69, "bader_charges_e": {"C1": -0.37, "C3": -0.08, "C5": -0.08, "C6": -0.12, "C8": -0.11, "C10": -0.12, "C12": -0.12}, "work_function_eV": {"clean": 5.33, "with_it": 4.17}, "d_band_centre_of_the_bonded_atoms_when_clean_eV": -1.46, "moment_of_the_cell_μB": {"clean": 41.45, "with_it": 39.3}, "largest_move_of_a_slab_atom_Å": 0.17, "wavenumbers_cm-1": "77 116 164 278 301 310 355 408 451 491 569 576 651 688 720 746 755 776 832 852 865 955 963 1021 1043 1118 1175 1187 1250 1284 1310 1339 1396 2687 2994 3056 3065 3081 3096", "poses_and_their_eV_above_it_on_the_structures_mesh": [["C to 3 Ni; C to 1 Ni (×6)", 0.0], ["C to 3 Ni; C to 1 Ni (×6)", 0.03], ["C to 3 Ni; C to 1 Ni (×6)", 0.2]], "structure_Å": "C1 0.00 0.00 1.45; H2 -0.81 0.60 1.95; C3 0.19 -1.28 2.05; H4 -0.56 -1.67 2.74; C5 1.42 -2.05 1.94; C6 1.49 -3.51 2.04; H7 0.71 -4.10 2.53; C8 2.91 -3.88 2.10; H9 3.26 -4.82 2.52; C10 3.69 -2.67 2.05; H11 4.71 -2.59 2.45; C12 2.78 -1.53 1.95; H13 3.02 -0.54 2.36; Ni(s) 1.11 0.72 0.09; Ni(s) -1.38 0.67 0.05; Ni(s) -0.18 -1.50 0.07; Ni(s) 2.38 -1.43 0.01; Ni(s) 1.10 -3.66 0.08; Ni(s) 3.62 -3.63 0.17"}, "run_times": ["a search for a fragment's poses with the learned potential PET-MAD (77 atoms): 748 s on 16 vCPUs (AMD EPYC).", "relaxations with a learned potential, and not DFT (77 atoms): 29 s on one shared H100.", "rev-vdW-DF2 relaxation of a slab, 5 runs (64 to 77 atoms): 78 to 297 s each on 16 vCPUs (AMD EPYC, Intel Xeon).", "rev-vdW-DF2 single point on a slab, with a search for lower electronic states, 3 runs (64 to 77 atoms): 145 to 242 s each on 16 vCPUs (AMD EPYC, Intel Xeon).", "r²SCAN+rVV10 single point on a slab, with a search for lower electronic states, 2 runs (64 to 77 atoms): 516 to 550 s each on 16 vCPUs (AMD EPYC, Intel Xeon).", "optB88-vdW single point on a slab, with a search for lower electronic states, 2 runs (64 to 77 atoms): 158 to 163 s each on 16 vCPUs (AMD EPYC).", "RPBE single point on a slab, with a search for lower electronic states, 2 runs (64 to 77 atoms): 124 to 316 s each on 16 vCPUs (AMD EPYC, Intel Xeon).", "rev-vdW-DF2 force constants of an adsorbate by finite differences in the DFT code, 3 runs (77 atoms): 817 to 2,410 s each on 16 vCPUs (AMD EPYC, Intel Xeon)."]}